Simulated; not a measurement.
{"formula": "AgSn2Sb", "space_group": "R-3m", "property": "Bader charges", "method": {"name": "r²SCAN+rVV10, with Bader's analysis of the density", "program": "our DFT code", "known_error": "In our tests on over 100 crystals, our DFT code's and VASP's mean charges of an element differed by 0.01 e in the median, and by about 0.3 e at most, in perchlorates, where our DFT code's match a calculation with all the electrons."}, "notes": ["A Bader charge is not an oxidation state: in a salt it's usually smaller, and in an alloy it also counts how the atoms share the space.", "Our own script averages the atoms' charges, and gives any maximum of the density on a bond between two like atoms of a non-metal or metalloid to those atoms.", "Electrons between the atoms, as in an electride, count as an atom's unless the density has a maximum there.", "The values leave out spin–orbit coupling."], "values": {"mean_charges_e": {"Ag": -0.33, "Sn": 0.34, "Sb": -0.34}, "mean_basin_volumes_Å3": {"Ag": 22.6, "Sn": 24.9, "Sb": 30.5}}, "structure": {"cell": {"a": 4.211, "c": 20.105}, "sites": [["Ag", "3a", 0, 0, 0], ["Sn", "6c", 0, 0, 0.2574], ["Sb", "3b", 0, 0, 0.5]], "relaxed_in": "r²SCAN+rVV10", "starting_structure": "a calculated one from the Alexandria database"}, "ground_state": {"method": "r²SCAN+rVV10", "program": "our DFT code", "energy_above_hull_meV_per_atom": 116, "magnetic_order": "none"}, "run_times": {"this_property": ["Our DFT code, r²SCAN+rVV10 single point with Bader charges (4 atoms, 2,048 k-points): 14 s on 4 vCPUs (AMD EPYC)."]}}